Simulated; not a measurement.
{"formula": "Y2BiFeO7", "space_group": "Imma", "property": "phonon spectrum", "method": {"name": "harmonic phonons by finite displacements in r²SCAN+U", "program": "Our DFT code for the forces and phonopy 4.13 for the interpolation, with our own scripts for the force constants and sums", "known_error": "In our tests of r²SCAN, 11 of 136 crystals with a measured structure had an imaginary mode, and in 7 crystals whose lowest mode was at 20i to 73i cm⁻¹, VASP's lay within 9 cm⁻¹ of it."}, "notes": ["The force constants are from frozen waves at 5 distinct wavevectors, on a superlattice that is at least 14 Å across.", "The LO–TO splitting is from Born charges and ε∞ found by perturbation theory in our DFT code with PBEsol+U, on the crystal as relaxed in PBEsol+U, with a U of 3.5 eV on Fe, so the longitudinal modes and the highest frequency are less sure than the rest.", "The zone's boundary is listed only where a wave doubles the cell.", "The dispersion's lines are in the reciprocal axes of the conventional cell, and run from Γ up to the wave that doubles the primitive cell. A point with * is interpolated, which is least sure for the lowest branches, and can make a real mode imaginary. At ζ = 0 the longitudinal modes have their shift for that direction.", "A negative frequency is an imaginary one.", "Wavevectors q are in the reciprocal axes of the conventional cell.", "The vibrations are calculated without spin–orbit coupling, which can shift them with such heavy atoms.", "The remaining notes are on the crystal's structure and ground state.", "In our tests on oxides, the gap in r²SCAN with a U missed measured ones by 0.5 eV on average, and was about as often too wide as too narrow.", "r²SCAN+U can choose the wrong magnetic order, or give one to a crystal that really has none."], "caution": "Some of these results are doubtful; see the notes after them.", "values": {"has_imaginary_modes": true, "most_imaginary_frequency_cm-1": -66, "most_imaginary_at": "q = (0, 0, 1)", "highest_frequency_cm-1": 691, "optical_frequencies_at_gamma_cm-1": [-56, 65, 78, 81, 104, 118, 119, 128, 130, 145, 155, 162, 164, 180, 185, 187, 190, 196, 219, 222, 237, 237, 247, 253, 260, 270, 283, 287, 289, 293, 310, 313, 314, 318, 319, 322, 330, 342, 377, 386, 394, 395, 400, 404, 416, 419, 428, 466, 468, 496, 510, 526, 529, 531, 558, 565, 580, 617, 641, 649, 663, 672, 683], "frequencies_at_zone_boundary_cm-1": {"q = (0, 0, 1)": [-66, 77, 85, 91, 100, 102, 105, 105, 107, 137, 153, 156, 159, 162, 169, 172, 175, 177, 181, 188, 191, 197, 208, 219, 238, 257, 257, 260, 268, 272, 272, 278, 282, 290, 316, 323, 330, 340, 347, 349, 352, 360, 370, 378, 404, 406, 416, 422, 430, 440, 442, 506, 514, 526, 526, 532, 535, 584, 596, 596, 610, 633, 641, 658, 688, 691], "q = (1/2, 0, 1/2)": [-56, 69, 77, 81, 83, 90, 108, 120, 127, 130, 137, 143, 159, 163, 168, 178, 179, 185, 189, 190, 206, 209, 214, 225, 234, 245, 245, 256, 258, 272, 274, 283, 288, 299, 302, 310, 320, 322, 345, 359, 372, 377, 379, 382, 383, 394, 406, 428, 433, 436, 483, 513, 515, 517, 527, 532, 544, 549, 598, 603, 614, 627, 648, 678, 680, 685], "q = (1/2, 1/2, 0)": [27, 27, 87, 87, 91, 91, 105, 105, 134, 134, 149, 149, 157, 157, 159, 159, 184, 184, 193, 193, 206, 206, 213, 213, 242, 242, 255, 255, 263, 263, 280, 280, 299, 299, 305, 305, 316, 316, 345, 345, 364, 364, 375, 375, 410, 410, 419, 419, 428, 428, 489, 489, 513, 513, 528, 528, 559, 559, 595, 595, 631, 631, 658, 658, 684, 684], "q = (0, 1/2, 1/2)": [36, 38, 75, 85, 88, 90, 91, 115, 120, 122, 142, 143, 152, 152, 159, 160, 175, 175, 181, 184, 198, 214, 218, 232, 245, 246, 258, 267, 269, 270, 274, 293, 297, 302, 318, 318, 321, 339, 345, 359, 362, 364, 382, 386, 396, 398, 421, 422, 424, 442, 456, 484, 511, 513, 524, 529, 548, 576, 587, 593, 630, 634, 642, 673, 675, 685]}, "dispersion_cm-1": {"(ζ, 0, 0)": {"ζ = 0": [-56, 0, 0, 0, 65, 78, 81, 104, 119, 119, 128, 130, 145, 155, 162, 164, 184, 185, 187, 190, 196, 222, 230, 237, 237, 247, 260, 265, 270, 283, 287, 289, 293, 310, 313, 316, 318, 319, 322, 330, 377, 386, 394, 395, 400, 404, 408, 416, 428, 443, 466, 468, 510, 526, 529, 531, 558, 565, 576, 580, 624, 641, 649, 663, 672, 683], "ζ = 1/2*": [-57, 58, 75, 86, 87, 98, 115, 117, 122, 132, 134, 143, 148, 161, 168, 172, 185, 186, 189, 198, 200, 207, 211, 233, 235, 248, 248, 251, 265, 273, 274, 276, 288, 298, 299, 301, 321, 325, 342, 354, 371, 375, 377, 382, 387, 406, 410, 418, 431, 440, 481, 507, 513, 520, 528, 530, 550, 567, 568, 592, 629, 633, 644, 678, 679, 684], "ζ = 1": [-66, 77, 85, 91, 100, 102, 105, 105, 107, 137, 153, 156, 159, 162, 169, 172, 175, 177, 181, 188, 191, 197, 208, 219, 238, 257, 257, 260, 268, 272, 272, 278, 282, 290, 316, 323, 330, 340, 347, 349, 352, 360, 370, 378, 404, 406, 416, 422, 430, 440, 442, 506, 514, 526, 526, 532, 535, 584, 596, 596, 610, 633, 641, 658, 688, 691]}, "(0, ζ, 0)": {"ζ = 0": [-46, 0, 0, 0, 65, 81, 84, 104, 118, 119, 128, 130, 145, 155, 162, 180, 180, 185, 187, 196, 212, 219, 222, 237, 237, 247, 253, 260, 270, 283, 287, 289, 293, 311, 313, 314, 318, 322, 330, 342, 377, 386, 394, 395, 400, 404, 416, 419, 428, 459, 466, 468, 496, 510, 526, 529, 531, 558, 565, 617, 623, 641, 656, 663, 672, 683], "ζ = 1/2*": [27, 54, 74, 76, 91, 100, 101, 103, 111, 132, 137, 144, 147, 156, 158, 165, 171, 183, 187, 189, 193, 199, 226, 230, 237, 253, 253, 256, 265, 284, 286, 294, 294, 299, 314, 316, 325, 337, 343, 353, 362, 362, 387, 389, 393, 396, 419, 426, 434, 434, 456, 483, 504, 514, 529, 531, 540, 560, 594, 609, 624, 629, 643, 668, 678, 687], "ζ = 1": [-66, 77, 85, 91, 100, 102, 105, 105, 107, 137, 153, 156, 159, 162, 169, 172, 175, 177, 181, 188, 191, 197, 208, 219, 238, 257, 257, 260, 268, 272, 272, 278, 282, 290, 316, 323, 330, 340, 347, 349, 352, 360, 370, 378, 404, 406, 416, 422, 430, 440, 442, 506, 514, 526, 526, 532, 535, 584, 596, 596, 610, 633, 641, 658, 688, 691]}, "(0, 0, ζ)": {"ζ = 0": [-56, 0, 0, 0, 78, 81, 83, 104, 118, 119, 130, 132, 145, 155, 162, 164, 180, 185, 187, 190, 219, 219, 222, 237, 237, 253, 254, 260, 270, 283, 289, 291, 293, 310, 313, 314, 318, 319, 322, 342, 376, 386, 394, 395, 400, 404, 410, 419, 425, 462, 466, 468, 496, 510, 526, 529, 531, 565, 580, 611, 617, 641, 649, 663, 672, 683], "ζ = 1/2*": [-59, 47, 55, 86, 87, 93, 102, 105, 124, 125, 136, 141, 144, 149, 160, 168, 179, 179, 185, 195, 206, 209, 214, 227, 232, 254, 259, 266, 275, 276, 277, 284, 284, 297, 311, 323, 330, 331, 333, 345, 366, 375, 384, 388, 396, 401, 417, 423, 424, 449, 451, 499, 509, 509, 525, 533, 547, 555, 601, 602, 625, 629, 645, 661, 683, 687], "ζ = 1": [-66, 77, 85, 91, 100, 102, 105, 105, 107, 137, 153, 156, 159, 162, 169, 172, 175, 177, 181, 188, 191, 197, 208, 219, 238, 257, 257, 260, 268, 272, 272, 278, 282, 290, 316, 323, 330, 340, 347, 349, 352, 360, 370, 378, 404, 406, 416, 422, 430, 440, 442, 506, 514, 526, 526, 532, 535, 584, 596, 596, 610, 633, 641, 658, 688, 691]}}, "density_of_states": {"bin_width_cm-1": 40, "percent_of_modes": [1, 3, 8, 8, 11, 6, 9, 8, 6, 7, 7, 1, 5, 5, 3, 4, 4, 2], "percent_imaginary": 1.2}, "mean_frequency_cm-1": null, "zero_point_energy_meV_per_atom": null, "vibrational_entropy_J_per_K_mol_atoms": null, "isochoric_heat_capacity_J_per_K_mol_atoms": null}, "structure": {"cell": {"a": 7.291, "b": 7.432, "c": 10.373}, "sites": [["Y", "4a", 0, 0, 0], ["Y", "4c", 0.25, 0.25, 0.25], ["Bi", "4b", 0, 0, 0.5], ["Fe", "4d", 0.25, 0.25, 0.75], ["O", "4e", 0, 0.25, 0.1243], ["O", "4e", 0, 0.25, 0.4034], ["O", "4e", 0, 0.25, 0.8293], ["O", "16j", 0.2165, 0.0379, 0.6265]], "relaxed_in": "r²SCAN+U (U = 2.5 eV on Fe)", "starting_structure": "a guess, made by putting other elements into another crystal's structure, and relaxing or resizing it with learned potentials"}, "ground_state": {"method": "r²SCAN+U", "program": "our DFT code", "energy_above_hull_meV_per_atom": 20, "magnetic_order": "antiferromagnetic"}, "notes_on_the_results": {"notes": ["There are imaginary modes at 3 of the 5 wavevectors that were calculated. The lowest calculated mode is 66i cm⁻¹ at the zone-boundary point q = (0, 0, 1). It has 86% of its kinetic energy on Y and 11% on O. Y moves furthest. So the crystal would distort at 0 K, unless zero-point motion prevents it. Heat can make such a structure stable, which harmonic phonons can't show.", "The optical frequencies at Γ are without the shift of the longitudinal modes, which takes none above the highest.", "The sums over the modes don't count as values, since they need every mode to be real. With every imaginary mode, which is 1.2% of all, taken as a real one of the same size, the sums over the zone give a mean frequency of 323 cm⁻¹, a zero-point energy of 60.1 meV per atom, and at 298 K an entropy of 21.4 and a heat capacity of 19.9 J/(K·mol of atoms).", "The forces are those of its calculated antiferromagnetic order at 0 K."]}, "run_times": {"this_property": ["Our DFT code, r²SCAN+U single point, 94 runs (spin-polarised): from 27 s (22 atoms, 128 k-points) to 2.1 min (44 atoms, 64 k-points) on 16 vCPUs (AMD EPYC), summing to 2.0 h.", "Our DFT code, PBEsol+U single point (22 atoms, 45 k-points, spin-polarised): 24 s on 4 vCPUs (AMD EPYC).", "Our DFT code, PBEsol+U single point, 2 runs (22 atoms, spin-polarised): 15 s (5×5×5 k-mesh) and 19 s (192 k-points) on 16 vCPUs (AMD EPYC).", "Our DFT code, PBEsol+U relaxation (22 atoms, 4×4×4 k-mesh, spin-polarised, 6 steps): 16 s on 16 vCPUs (AMD EPYC).", "Our DFT code, PBEsol+U single point with band energies, 3 runs (22 atoms, 5×5×5 k-mesh, spin-polarised): from 15 s (bands at 17 k-points) to 33 s (bands at 144 k-points) on 16 vCPUs (AMD EPYC), summing to 70 s.", "Our DFT code, PBEsol+U DFPT permittivity and Born charges with their ground state (22 atoms, 72 k-points, further k-points of its own for the field's response, spin-polarised): 2.4 min on 16 vCPUs (AMD EPYC).", "phonopy, phonon spectrum and thermal properties from given force constants (22 atoms): 7 s on 4 vCPUs (AMD EPYC).", "phonopy, phonon density of states from given force constants (22 atoms): 4 s on 4 vCPUs (AMD EPYC).", "phonopy, phonon dispersion from given force constants (22 atoms): 1 s on 4 vCPUs (AMD EPYC).", "Together these used 33 vCPU-hours."]}}